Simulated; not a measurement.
{"fragment": "RuH(PF3)2", "formula": "RuP2HF6", "face": "RuAl(100)", "about": "Part of a network of reactions for the thermal atomic layer deposition of RuAl on itself. The slab was cut from the crystal at rev-vdW-DF2's lattice (a = 2.993 Å), and is 8.8 Å thick, with its lowest 57% of atoms held and Al outermost. In rev-vdW-DF2 it had the lowest surface energy of 8 endings of 5 low-index faces that aren't polar, each in its smallest cell, at chemical potentials midway between those of the film's equilibria with its two neighbouring solids. In rev-vdW-DF2's tests of this slab with Cl, CO and an adatom, a finer k-mesh than the energies' moved an energy of adsorption by up to 0.02 eV (0.9%), a wider cell (where the site was the same) by 0.02 eV (0.9%), and more held layers by 0.02 eV (1.2%), where the percentages are of those energies' mean size.", "method": "Plane-wave PAW DFT. rev-vdW-DF2 made the structures and vibrations, from starts that learned potentials proposed, and r²SCAN+rVV10, optB88-vdW and RPBE are single points on those structures. optB88-vdW is close kin to rev-vdW-DF2, so their agreement shows little, and RPBE has no dispersion, so it binds large fragments too weakly. A star marks what is adsorbed. Each fragment is alone in its cell on a clean face, where a film that grows is crowded and rough. Energies are electronic, with no zero-point energy unless they say so. The slab is Al48Ru36, with its lowest 48 atoms held, in a cell of 1.07 nm² by 27.5 Å, with a dipole correction. Its k-mesh is 2×2 shifted for structures and 3×3 for energies, which are extrapolated from a Gaussian smearing of 0.2 eV. Each energy had a search for lower electronic states. rev-vdW-DF2's also tested for a magnet, and the other methods have spin only where it found one. Free molecules and solids were relaxed in rev-vdW-DF2 too, in cells and meshes of their own, and each method has one cutoff for them and the slab. Atoms count as bonded within 1.22 times the sum of their covalent radii plus 0.1 Å, and hollows of different stacking aren't told apart. Wavenumbers are with the slab held still, so by the reduced mass the stretch of a bond to one of its atoms is too low, by up to about half where that atom is much the lighter.", "search": "The learned potential PET-MAD relaxed 112 starts, which were made by docking it at random sites. It then tried 96 changes to the lowest. Another learned potential relaxed 144 more starts. DFT relaxed 5 of the proposed structures.", "known_errors": ["Against 9 binding energies of H, O and small molecules on Ru, Rh and Ir, derived from measurements, the mean absolute error was 0.33 eV (29% of the mean size) in rev-vdW-DF2, 0.49 (43%) in r²SCAN+rVV10, 0.33 (29%) in optB88-vdW and 0.29 (25%) in RPBE. In rev-vdW-DF2, all of them were too strong. RPBE's error is mostly that of NH₃ and two alkanes, which it binds too weakly or not at all. In rev-vdW-DF2, 7 differences between them of over 0.2 eV (0.61 on average) were 25% off, and 100% had the right sign. So rev-vdW-DF2 missed our pass mark (0.2 eV and 25%, with differences under 50% off and 85% right in sign). Trends between faces are barely tested. No measured case had a halogen, a precursor or a large ligand, or was on Mo or a compound.", "In all 26 whole reactions that were checked against tabulated enthalpies (of metal halides, carbonyls and RuO₄), all four methods put the way from the gaseous precursor to the film too far uphill, by a mean 1.6 to 1.9 eV a molecule (47% to 57% of the mean size). Their spread doesn't show this error, and how it's shared among the steps is unknown.", "A random 75 early fragments were searched again, about three times as hard and from another seed. In rev-vdW-DF2 that found a state over 0.1 eV lower (3% of a mean formation energy) in 6 of them, by at most 0.8 eV. The larger ones among them had had about 50 to 65 starts on PET-MAD, where later ones have 112."], "first_starts_that_became_something_else_on_PET-MAD": {"RuH(PF2)(PF3)* + F*": 27, "RuH(PF)(PF3)* + 2 F*": 14, "RuH(PF2)(PF)* + 3 F*": 10, "RuH(PF2)2* + 2 F*": 7, "others": 28}, "formation_energy_eV": {"reaction": "Ru(solid) + 6 HF(g) + 2 PH3(g) → RuH(PF3)2* + 5.5 H2(g)", "rev-vdW-DF2": -6.0, "r²SCAN+rVV10": -6.45, "optB88-vdW": -6.39, "RPBE": -4.51, "range": "1.94 eV, 33% of their mean size (0.45 eV without RPBE)", "signs": "agree"}, "in_rev-vdW-DF2": {"bonded": "Ru to 4 Al and 1 Ru; P to 1 Al (×2); H to 1 Al", "bonds_to_the_slab_Å": {"Ru1–Al(s)": [2.52, 2.59, 2.59, 2.59], "Ru1–Ru(s)": [3.04], "P3–Al(s)": [2.97], "P7–Al(s)": [2.96], "H10–Al(s)": [1.82]}, "own_bonds_Å": {"Ru1–P3": 2.19, "F2–P3": 1.59, "P3–F4": 1.6, "P3–F5": 1.62, "Ru1–P7": 2.19, "F6–P7": 1.61, "P7–F8": 1.62, "P7–F9": 1.59, "Ru1–H10": 1.75}, "bader_charge_e": -2.32, "bader_charges_e": {"Ru1": -1.28, "F2": -0.79, "P3": 2.17, "F4": -0.81, "F5": -0.83, "F6": -0.81, "P7": 2.17, "F8": -0.83, "F9": -0.79}, "work_function_eV": {"clean": 3.36, "with_it": 5.14}, "d_band_centre_of_the_bonded_atoms_when_clean_eV": -1.24, "largest_move_of_a_slab_atom_Å": 0.19, "wavenumbers_cm-1": "20 32 37 39 46 80 101 122 137 192 198 224 251 290 307 335 350 356 368 487 499 499 693 704 744 759 784 839 988 1443", "structure_Å": "Ru1 0.00 0.00 1.68; F2 1.56 -0.49 4.52; P3 1.74 -0.07 3.01; F4 2.60 1.25 3.31; F5 3.04 -1.02 2.77; F6 -2.90 0.18 3.28; P7 -1.59 -0.71 3.00; F8 -2.41 -2.09 2.79; F9 -1.28 -0.99 4.53; H10 -0.33 1.70 1.95; Ru(s) -0.01 0.05 -1.36; Al(s) -0.41 2.07 0.17; Al(s) -2.02 -0.34 0.10; Al(s) 0.41 -1.99 0.19; Al(s) 2.00 0.46 0.10"}, "run_times": ["a search for a fragment's poses with the learned potential PET-MAD (94 atoms): 687 s on 16 vCPUs (AMD EPYC).", "relaxations with a learned potential, and not DFT (94 atoms): 32 s on one shared H100.", "rev-vdW-DF2 relaxation of a slab, 6 runs (84 to 94 atoms): 28 to 498 s each on 16 vCPUs (AMD EPYC, Intel Xeon).", "rev-vdW-DF2 single point on a slab, with a search for lower electronic states, 3 runs (84 to 94 atoms): 16 to 222 s each on 16 vCPUs (AMD EPYC).", "r²SCAN+rVV10 single point on a slab, with a search for lower electronic states, 2 runs (84 to 94 atoms): 105 to 130 s each on 16 vCPUs (AMD EPYC).", "optB88-vdW single point on a slab, with a search for lower electronic states, 2 runs (84 to 94 atoms): 30 to 109 s each on 16 vCPUs (AMD EPYC, Intel Xeon).", "RPBE single point on a slab, with a search for lower electronic states, 2 runs (84 to 94 atoms): 25 to 118 s each on 16 vCPUs (AMD EPYC, Intel Xeon).", "rev-vdW-DF2 force constants of an adsorbate by finite differences in the DFT code, 2 runs (94 atoms): 308 to 1,063 s each on 16 vCPUs (AMD EPYC, Intel Xeon)."]}